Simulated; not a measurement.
{"material": "amorphous SiO₂/largely crystalline HfO₂ with an oxide layer of U", "family": "dipole layers between amorphous silica and largely crystalline hafnia", "design": {"dopant": "U", "codopant": null, "share": 50}, "added_cations_1e14_per_cm2": {"U": 7.26}, "method": "Learned potentials made this structure. NEP89 quenched the two films, and PET-MAD relaxed them, and then, with every mass set to 25 u, melted the middle of the stack at 5000 K, held it at 3200 K for 4.5 ps, cooled it to 1400 K in 9 ps and then to 100 K, and relaxed it. r²SCAN at 500 eV (PAW, Γ point, dipole correction) then relaxed it for up to 12 steps, towards 0.12 eV/Å. Atoms tagged 0 stayed where the potentials put them, and those tagged 2 moved as one body. The undoped stacks' and crystalline oxides' values were calculated beforehand in the DFT code, with the same PAW files. A threshold shift is the vacuum step of a blank, which is the same stack with a layer of HfO₂, less this stack's.", "check_against_measurements": "This method missed its check: for six elements, differences between mean shifts were 0.32 V off, where 0.25 was allowed and predicting no change gives 0.44. That supports a large change's direction, and not its size. The other quantities are unchecked. No measured shift was compared for U.", "limits": "There is no silicon channel, gate metal or fixed charge, and the layer was put at the interface by hand. The potentials have no explicit long-range electrostatics. PET-MAD's energies favour large dipoles more than r²SCAN's do, so it probably exaggerates differences between layers. The slab's free faces can set its gap. The melt's height is fixed by an assumed volume for each oxide, which the added thickness mostly repeats.", "note": "This is one small glass. Its step scatters from glass to glass by 0.6 to 1.2 V, depending on the layer, so only the mean of many is a prediction. A state's shares are as the DFT code divides it among the atoms, and another division would give other shares.", "zero_of_the_shifts": "The blank only adds HfO₂ to HfO₂, which should shift nothing, yet its vacuum step lies 0.26 ± 0.05 V from that of the stack with no layer, for an unknown cause. So the zero of these shifts is unsure by about that much, and those from the blank were mostly more negative than the measured ones.", "threshold_shift_of_all_cells_V": {"mean": -0.264, "standard_error": 0.067, "cells": 119, "mean_from_the_stack_with_no_layer": -0.005}, "r2SCAN": {"vacuum_step_hafnia_less_silica_eV": -1.182, "slab_gap_eV": 1.752, "highest_filled_state_shares": {"O": 0.86, "Si": 0.0, "Hf": 0.01, "U": 0.12}, "lowest_empty_state_shares": {"O": 0.1, "Si": 0.0, "Hf": 0.01, "U": 0.89}, "threshold_shift_V": 0.184, "largest_force_left_eV_per_angstrom": 0.085, "dopants": {"U": {"effective_coordination_number": 4.24, "oxygen_bond_angstrom": 2.001, "share_of_its_oxygens_on_Si": 0.08, "share_of_its_oxygens_on_Hf": 0.64}}, "Si_O_Si_bridges": 46, "oxygens_on_one_Si": 4, "O_O_bonds": 0}, "structure_from_the_learned_potentials": {"cell_angstrom": [10.5, 10.5, 31.0], "elements": "O O Si Si Si Si O Si O O O Si O O O O O O O O Si Si Si Si O O O O O O O Si O O O O O O Si O Si O O O Si Si Si Si O O Si Si Si O O O Si O O O O O O Si Si Si O O O O O O Hf O O O Hf O Hf O O Hf Hf O Hf O O O O Hf O Hf Hf O O O O O O O O O O O O O O O O Hf O O Hf Hf O Hf O O O O Hf Hf Hf O Hf Hf Hf Hf O O O O O O Hf O O O O Hf Hf O O Hf U U O O U O O U O U O O O O U O O O O O U O O U O O O O O O O O", "tags": "01000011111001110101001001000010001001101101101111101111101100010011000011211122222122212221112211222121211111121222211212121221121122211211212111111111111111111111111111111111", "positions_angstrom": [[1.488, 1.186, 7.193], [3.548, 1.472, 10.054], [5.208, 3.607, 6.538], [2.001, 6.512, 8.758], [0.108, 1.765, 7.888], [2.524, 10.424, 6.968], [8.499, 3.488, 11.823], [5.174, 1.342, 13.007], [2.519, 3.697, 11.015], [3.681, 1.878, 12.624], [6.261, 1.848, 11.904], [10.142, 4.735, 8.188], [2.964, 9.984, 8.486], [0.095, 9.778, 9.72], [4.689, 9.605, 10.513], [4.122, 2.939, 19.811], [0.076, 7.246, 5.394], [8.782, 7.58, 13.128], [6.92, 10.474, 6.406], [6.244, 8.013, 12.062], [5.449, 0.636, 6.74], [6.545, 5.991, 6.679], [3.117, 5.242, 11.022], [3.738, 6.014, 6.402], [5.057, 3.62, 8.154], [6.559, 3.808, 10.229], [7.717, 6.801, 5.923], [5.443, 2.107, 6.061], [2.614, 6.814, 5.57], [1.752, 9.341, 6.036], [2.359, 6.566, 10.326], [5.653, 4.68, 9.217], [9.348, 0.839, 7.379], [1.266, 7.563, 7.762], [8.514, 8.341, 10.745], [9.539, 5.99, 7.367], [3.376, 6.123, 7.987], [3.612, 8.255, 12.562], [9.014, 4.9, 11.183], [9.103, 8.836, 6.509], [4.933, 8.985, 12.016], [0.237, 1.92, 9.461], [10.342, 3.314, 7.408], [9.009, 0.507, 10.899], [6.878, 3.339, 11.748], [9.23, 7.217, 6.323], [2.736, 2.101, 11.315], [7.756, 7.483, 11.865], [4.54, 5.25, 10.251], [9.312, 4.632, 9.607], [0.127, 0.74, 10.556], [4.172, 0.146, 9.365], [2.68, 7.109, 13.254], [7.769, 5.967, 11.3], [10.142, 5.503, 12.21], [4.527, 4.312, 15.505], [10.182, 6.746, 13.319], [7.96, 9.428, 8.603], [1.347, 1.194, 11.538], [5.678, 1.753, 14.496], [6.523, 4.466, 6.112], [3.907, 4.44, 5.974], [3.986, 0.092, 6.22], [8.934, 9.624, 9.943], [1.427, 7.761, 6.146], [8.323, 10.082, 7.177], [6.305, 4.144, 13.076], [3.12, 5.693, 12.557], [5.176, 6.732, 6.212], [1.083, 5.178, 8.798], [6.45, 5.825, 8.33], [5.37, 0.556, 8.359], [7.577, 1.58, 21.351], [2.25, 5.602, 21.898], [7.527, 4.231, 23.784], [1.222, 5.94, 16.945], [5.743, 9.497, 20.15], [9.262, 5.636, 22.067], [7.528, 8.012, 25.163], [0.532, 6.765, 23.581], [4.028, 4.237, 23.793], [5.778, 5.347, 24.067], [4.026, 8.015, 25.168], [0.344, 10.282, 20.237], [5.778, 0.103, 24.075], [0.528, 4.236, 23.793], [9.277, 1.466, 25.556], [2.26, 2.885, 21.685], [2.276, 1.471, 25.563], [4.027, 2.767, 25.187], [5.778, 1.468, 25.553], [0.386, 6.575, 21.433], [7.54, 6.894, 21.462], [10.139, 1.016, 14.548], [2.278, 9.163, 25.6], [2.277, 3.915, 25.606], [9.791, 2.902, 17.84], [6.236, 5.649, 18.454], [9.274, 3.911, 25.605], [0.53, 9.49, 23.783], [4.02, 1.518, 23.6], [0.192, 9.132, 15.992], [2.276, 6.72, 25.546], [9.645, 0.142, 18.025], [7.526, 1.513, 23.598], [7.792, 5.236, 20.216], [5.824, 2.856, 21.702], [5.797, 5.583, 21.857], [0.459, 8.074, 18.832], [5.762, 4.239, 20.22], [5.789, 0.34, 21.864], [4.016, 6.766, 23.582], [9.034, 9.089, 19.416], [0.529, 8.013, 25.168], [5.78, 9.159, 25.595], [2.278, 0.109, 24.081], [7.528, 9.486, 23.777], [1.988, 8.057, 21.364], [4.54, 1.718, 17.158], [4.026, 9.49, 23.783], [3.166, 5.557, 16.261], [0.527, 2.766, 25.188], [4.034, 1.663, 21.48], [9.279, 6.716, 25.535], [0.557, 1.454, 21.441], [9.278, 5.347, 24.067], [2.277, 5.353, 24.072], [4.047, 6.912, 21.452], [8.98, 3.612, 15.156], [5.781, 3.913, 25.606], [7.224, 2.841, 19.591], [2.314, 0.326, 21.904], [5.776, 6.719, 25.534], [0.529, 1.518, 23.6], [7.527, 2.764, 25.184], [9.464, 2.726, 20.839], [9.26, 0.56, 22.063], [9.276, 9.156, 25.593], [0.485, 5.12, 19.956], [10.353, 7.476, 16.937], [9.279, 0.103, 24.076], [1.499, 2.2, 19.444], [7.526, 6.76, 23.579], [2.354, 4.234, 20.174], [6.38, 7.165, 17.298], [2.869, 1.958, 17.998], [1.368, 1.796, 16.607], [3.993, 8.22, 19.853], [10.008, 0.611, 16.27], [5.744, 8.09, 21.706], [1.096, 7.486, 13.002], [6.485, 3.852, 15.167], [2.915, 6.88, 14.813], [2.157, 9.336, 19.824], [7.602, 0.026, 20.028], [1.67, 4.197, 15.109], [4.009, 5.443, 20.077], [4.039, 0.315, 19.942], [5.74, 10.468, 16.128], [7.549, 0.407, 16.203], [5.794, 9.405, 18.049], [2.705, 4.076, 17.977], [6.87, 3.225, 16.846], [9.27, 5.379, 17.462], [0.019, 4.392, 15.98], [7.231, 7.991, 19.745], [9.373, 7.96, 21.108], [9.004, 4.01, 19.173], [6.426, 8.36, 15.794], [2.261, 10.225, 18.154], [8.58, 8.068, 17.646], [6.918, 5.758, 15.709], [4.356, 6.851, 17.139], [10.134, 6.363, 14.912], [4.064, 9.999, 15.785], [5.249, 10.219, 13.028]]}, "structure_after_r2SCAN": {"cell_angstrom": [10.5, 10.5, 31.0], "elements": "O O Si Si Si Si O Si O O O Si O O O O O O O O Si Si Si Si O O O O O O O Si O O O O O O Si O Si O O O Si Si Si Si O O Si Si Si O O O Si O O O O O O Si Si Si O O O O O O Hf O O O Hf O Hf O O Hf Hf O Hf O O O O Hf O Hf Hf O O O O O O O O O O O O O O O O Hf O O Hf Hf O Hf O O O O Hf Hf Hf O Hf Hf Hf Hf O O O O O O Hf O O O O Hf Hf O O Hf U U O O U O O U O U O O O O U O O O O O U O O U O O O O O O O O", "tags": "01000011111001110101001001000010001001101101101111101111101100010011000011211122222122212221112211222121211111121222211212121221121122211211212111111111111111111111111111111111", "positions_angstrom": [[1.488, 1.186, 7.193], [3.53, 1.468, 10.035], [5.208, 3.607, 6.538], [2.001, 6.512, 8.758], [0.108, 1.765, 7.888], [2.524, 10.424, 6.968], [8.489, 3.425, 11.773], [5.141, 1.327, 12.923], [2.485, 3.678, 10.981], [3.65, 1.854, 12.579], [6.237, 1.778, 11.813], [10.142, 4.735, 8.188], [2.964, 9.984, 8.486], [0.084, 9.756, 9.721], [4.701, 9.605, 10.509], [3.788, 2.754, 19.484], [0.076, 7.246, 5.394], [8.794, 7.46, 13.121], [6.92, 10.474, 6.406], [6.257, 7.997, 12.057], [5.449, 0.636, 6.74], [6.545, 5.991, 6.679], [3.107, 5.21, 10.997], [3.738, 6.014, 6.402], [5.057, 3.62, 8.154], [6.577, 3.773, 10.176], [7.717, 6.801, 5.923], [5.443, 2.107, 6.061], [2.614, 6.814, 5.57], [1.752, 9.341, 6.036], [2.366, 6.552, 10.326], [5.653, 4.68, 9.217], [9.348, 0.839, 7.379], [1.266, 7.563, 7.762], [8.525, 8.31, 10.753], [9.539, 5.99, 7.367], [3.376, 6.123, 7.987], [3.601, 8.219, 12.505], [8.982, 4.845, 11.128], [9.103, 8.836, 6.509], [4.934, 8.947, 11.987], [0.22, 1.904, 9.464], [10.342, 3.314, 7.408], [8.982, 0.486, 10.889], [6.873, 3.266, 11.674], [9.23, 7.217, 6.323], [2.695, 2.087, 11.279], [7.766, 7.434, 11.856], [4.547, 5.223, 10.263], [9.276, 4.596, 9.563], [0.099, 0.718, 10.548], [4.172, 0.146, 9.365], [2.674, 7.065, 13.195], [7.749, 5.925, 11.273], [10.157, 5.425, 12.095], [4.646, 4.284, 15.491], [10.183, 6.589, 13.268], [7.96, 9.428, 8.603], [1.322, 1.174, 11.529], [5.602, 1.751, 14.413], [6.523, 4.466, 6.112], [3.907, 4.44, 5.974], [3.986, 0.092, 6.22], [8.926, 9.6, 9.944], [1.427, 7.761, 6.146], [8.323, 10.082, 7.177], [6.286, 4.069, 12.989], [3.133, 5.645, 12.534], [5.176, 6.732, 6.212], [1.083, 5.178, 8.798], [6.45, 5.825, 8.33], [5.37, 0.556, 8.359], [7.264, 1.367, 21.025], [1.933, 5.375, 21.542], [7.2, 4.006, 23.431], [1.226, 5.79, 16.824], [5.429, 9.293, 19.818], [8.953, 5.447, 21.718], [7.201, 7.787, 24.81], [0.206, 6.54, 23.228], [3.701, 4.012, 23.44], [5.452, 5.122, 23.714], [3.699, 7.79, 24.815], [0.001, 10.081, 19.882], [5.451, -0.122, 23.722], [0.201, 4.011, 23.44], [8.951, 1.241, 25.202], [1.928, 2.667, 21.368], [1.95, 1.246, 25.21], [3.701, 2.542, 24.834], [5.451, 1.243, 25.2], [0.068, 6.381, 21.066], [7.226, 6.685, 21.136], [9.888, 0.473, 14.104], [1.951, 8.938, 25.246], [1.951, 3.69, 25.253], [9.592, 2.661, 17.749], [6.016, 5.298, 18.102], [8.947, 3.686, 25.252], [0.204, 9.265, 23.43], [3.693, 1.293, 23.247], [-0.037, 8.791, 15.734], [1.949, 6.496, 25.193], [9.358, -0.112, 17.627], [7.199, 1.288, 23.245], [7.472, 5.015, 19.916], [5.48, 2.647, 21.378], [5.457, 5.377, 21.498], [0.23, 7.803, 18.658], [5.415, 4.041, 19.88], [5.451, 0.125, 21.498], [3.689, 6.541, 23.229], [8.74, 8.903, 19.099], [0.203, 7.788, 24.814], [5.453, 8.934, 25.242], [1.951, -0.116, 23.727], [7.201, 9.261, 23.423], [1.716, 7.829, 21.086], [4.301, 1.48, 16.899], [3.699, 9.265, 23.43], [3.126, 5.445, 16.088], [0.201, 2.541, 24.834], [3.724, 1.469, 21.138], [8.952, 6.491, 25.182], [0.204, 1.253, 21.11], [8.951, 5.122, 23.714], [1.95, 5.128, 23.718], [3.708, 6.708, 21.108], [9.148, 3.168, 15.059], [5.454, 3.688, 25.252], [6.885, 2.604, 19.306], [1.983, 0.084, 21.517], [5.449, 6.494, 25.18], [0.203, 1.293, 23.247], [7.201, 2.539, 24.83], [9.135, 2.507, 20.527], [8.94, 0.315, 21.708], [8.95, 8.931, 25.24], [0.164, 4.867, 19.657], [10.183, 7.116, 16.725], [8.952, -0.122, 23.723], [1.269, 1.897, 19.136], [7.199, 6.534, 23.226], [2.022, 4.011, 19.862], [6.214, 6.967, 17.082], [2.595, 1.647, 17.675], [0.967, 1.737, 16.211], [3.647, 8.065, 19.53], [9.74, 0.24, 15.848], [5.419, 7.882, 21.357], [1.078, 7.382, 12.989], [6.564, 3.736, 15.05], [2.948, 6.85, 14.746], [1.837, 9.158, 19.557], [7.299, -0.198, 19.695], [1.759, 4.108, 14.89], [3.665, 5.256, 19.699], [3.709, 0.139, 19.552], [5.511, 10.211, 15.787], [7.344, 0.135, 15.816], [5.566, 9.216, 17.721], [2.366, 3.74, 17.581], [7.0, 3.101, 16.724], [9.27, 5.118, 17.226], [0.169, 3.985, 15.896], [6.894, 7.76, 19.384], [9.024, 7.768, 20.782], [8.618, 3.796, 18.831], [6.119, 8.121, 15.488], [1.878, 10.022, 17.804], [8.37, 7.778, 17.377], [7.049, 5.622, 15.554], [4.211, 6.764, 17.085], [10.114, 6.007, 14.791], [3.807, 9.803, 15.486], [5.224, 10.192, 13.021]]}, "run_times": ["melt and quench of 2 cells with the learned potential PET-MAD, 64 runs (176 atoms): 2,322 to 5,152 s each on 4 vCPUs (AMD EPYC, Intel Xeon).", "r²SCAN relaxation, 127 runs (176 atoms): 468 to 9,899 s each on 16 vCPUs (AMD EPYC, Intel Xeon).", "HSE06 single point, 4 runs (176 atoms): 691 to 1,403 s each on 16 vCPUs (AMD EPYC, Intel Xeon)."]}